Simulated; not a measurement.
{"formula": "Hf2Co5AlB2", "space_group": "P4/mbm", "property": "plasma frequency and Fermi velocity", "method": {"name": "r²SCAN", "program": "The DFT code and BoltzTraP2 26.3.1", "known_error": "In our tests on 28 metals, its plasma frequencies missed the measured ones by 13% in the median and were mostly too high, most of all in the magnets Fe and FeSn, at 1.7 and 2.6 times the measured."}, "notes": ["BoltzTraP2 interpolated the bands from 112 irreducible k-points. The sums over the Fermi surface are at 300 K, without spin–orbit coupling. The plasma frequency is Drude's, unscreened. All electrons are taken to have one mean free path λ, which isn't calculated. Correlations that make electrons heavier are left out.", "These are the figures of the magnetic order that is given, and can change much with that order.", "The remaining notes are on the crystal's structure and ground state.", "r²SCAN can give a metal moments that are too large, or that the real one lacks, and can choose the wrong order."], "values": {"plasma_frequency_eV": 2.84, "rms_fermi_velocity_1e5_m_per_s": 3.64, "resistivity_times_mean_free_path_1e-16_ohm_m2": 23.5, "lowest_plasma_frequency_eV": 1.75, "highest_plasma_frequency_eV": 4.26, "resistivity_times_mean_free_path_along_best_axis_1e-16_ohm_m2": 11.8, "resistivity_times_mean_free_path_along_worst_axis_1e-16_ohm_m2": 47.2, "spin_polarisation_of_current_percent": 61}, "structure": {"cell": {"a": 8.674, "c": 3.002}, "sites": [["Hf", "4g", 0.1771, 0.6771, 0], ["Co", "2c", 0, 0.5, 0.5], ["Co", "8j", 0.0681, 0.2233, 0.5], ["Al", "2a", 0, 0, 0], ["B", "4g", 0.3816, 0.8816, 0]], "relaxed_in": "r²SCAN", "starting_structure": "a calculated one from the Alexandria database"}, "ground_state": {"method": "r²SCAN", "program": "dft", "energy_above_hull_meV_per_atom": 0, "magnetic_order": "ferromagnetic"}, "notes_on_the_results": {"notes": ["The plasma frequency is 1.75 eV in the ab plane and 4.26 along c, with a root mean square of 2.84.", "The resistivity times λ is 47.2 × 10⁻¹⁶ Ω m² in the ab plane and 11.8 along c, with a harmonic mean of 23.5.", "The mean plasma frequency is 2.55 eV for the majority spin and 1.26 eV for the minority spin, which add in squares. In these sums the two spins have 0.21 and 0.05 states per eV and atom, with root-mean-square velocities of 3.65 and 3.59 × 10⁵ m/s. With one relaxation time, the current's spin polarisation is 61%, in favour of the majority spin."]}, "run_times": {"this_property": ["r²SCAN single point with band energies, 3 runs (20 atoms, 400 k-points, spin-polarised): from 35 s (bands at 112 k-points) to 2.4 min (bands at 320 k-points) on 16 vCPUs, summing to 3.9 min.", "BoltzTraP2, band interpolation and Boltzmann transport, 2 runs (20 atoms, 23 bands): 5 s (50 irreducible k-points) and 5 s (112 irreducible k-points) on 4 vCPUs (AMD EPYC).", "Together these used 63 vCPU-minutes."]}}